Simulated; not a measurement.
{"formula": "Cu3RhO6", "space_group": "R3", "property": "band gap", "method": {"name": "HSE06, without phonons or spin–orbit coupling", "program": "dft", "known_error": "In our tests on nine magnetic oxides of copper, HSE06's gap was always wider than the measured one, by 1.4 eV on average."}, "notes": ["The least direct gap is taken within one spin.", "HSE06's band edges were sought on its k-mesh, at points where the ground state's bands lie at or near their edges, and where its own levels pointed to a narrower gap. So a place that symmetry doesn't fix is usually taken from those bands, and is only rough.", "An atomic sphere holds only a third to three quarters of a 4d or 5d ion's spin.", "Coordinates of k are in the reciprocal axes of the conventional cell.", "The remaining notes are on the crystal's structure and ground state.", "r²SCAN can choose the wrong magnetic order, or give one to a crystal that really has none."], "caution": "Some of these results are doubtful; see the notes after them.", "structure": {"cell": {"a": 5, "c": 13.481}, "sites": [["Cu", "3a", 0, 0, 0], ["Cu", "3a", 0, 0, 0.1998], ["Cu", "3a", 0, 0, 0.4952], ["Rh", "3a", 0, 0, 0.6934], ["O", "9b", 0.0066, 0.7004, 0.5962], ["O", "9b", 0.027, 0.3617, 0.7625]], "relaxed_in": "r²SCAN", "starting_structure": "a calculated one from the Alexandria database"}, "values": {"band_gap_eV": 1.06, "gap_type": "indirect", "valence_top_at": "near k = (0.16, 0.06, 0.97)", "conduction_bottom_at": "near k = (0.22, 0.35, 0.45)", "least_direct_gap_eV": 1.23, "least_direct_gap_at": "near k = (0.12, 0.11, 1.02)", "sizes_of_the_largest_moments_within_atomic_spheres_μB": {"Cu": 1.01, "O": 0.17, "Rh": 0.11}}, "ground_state": {"method": "r²SCAN", "program": "dft", "energy_above_hull_meV_per_atom": 58, "band_gap_eV": 0.22, "magnetic_order": "ferrimagnetic"}, "notes_on_the_results": {"notes": ["Both edges belong to the minority spin.", "HSE06 can hold up moments and open a false gap in a compound of a 4d or 5d metal that is really a metal, as many ruthenates and molybdates are."]}, "run_times": {"this_property": ["HSE06 single point with band energies, 3 runs (10 atoms, 81 k-points, spin-polarised): from 25 s (bands at 15 k-points) to 34 s (bands at 14 k-points) on 16 vCPUs (AMD EPYC), summing to 87 s."]}}